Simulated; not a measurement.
{"layers_of": "(CH3)3CN", "formula": "C4H9N", "series": "Only the coverage changes.", "face": "ε-TaN(10-11)", "about": "Part of a network of reactions for the thermal atomic layer deposition of TaN on itself. The slab was cut from the crystal at rev-vdW-DF2's lattice (a = 5.210, c = 2.913 Å), and is 9.2 Å thick, with its lowest 58% of atoms held and N outermost. In rev-vdW-DF2 it had the lowest surface energy of 12 endings with the film's own formula, of 4 low-index faces that aren't polar, each in its smallest cell. In rev-vdW-DF2's tests of this slab with Cl, CO and an adatom, a finer k-mesh than the energies' moved an energy of adsorption by up to 0.02 eV (0.7%), a wider cell (where the site was the same) by 0.006 eV (0.3%), and more held layers by 0.03 eV (1.1%), where the percentages are of those energies' mean size. Vibrations are taken on a rigid slab, so by the reduced mass the stretch of a bond to one of its N, other than H's, can be a quarter or more too low. The film is taken to be this form of the crystal, though it may grow in another, or be amorphous.", "method": "Plane-wave PAW DFT in our DFT code. rev-vdW-DF2 made the structures and vibrations, from starts that learned potentials proposed, and r²SCAN+rVV10, optB88-vdW and RPBE are single points on those structures. optB88-vdW is close kin to rev-vdW-DF2, so their agreement shows little. RPBE has no dispersion, so it binds large fragments too weakly, to the slab and to each other. A star marks what is adsorbed. Energies are electronic, with no zero-point energy unless they say so. PET-MAD ran with D3 dispersion. The slab is Ta84N84, with its lowest 98 atoms held, in a cell of 1.96 nm² by 27.5 Å, with a dipole correction. Its k-mesh is 2×2 shifted for structures and 2×2 shifted for energies, which are extrapolated from a Gaussian smearing of 0.2 eV. Each energy had a search for lower electronic states. rev-vdW-DF2's also tested for a magnet, and the other methods have spin only where it found one. Each layer is the lowest that was found with every copy whole and touching the slab, and with no atom of the slab over about 1.8 Å from its site. It has to repeat with the cell, so an order that doesn't fit is missed. Copies may not come within bonding distance, of about 1.25 single bonds, except by metal, Si or B atoms, or as bare P. Nothing here tests a layer against breaking up, or against a compound of the film. The cell holds only a few copies, and some counts can't pack evenly in it. So where the binding jumps, and by how much, depends on the cell as well as on the ligand. ", "known_errors": ["Against 9 binding energies of H, O and small molecules on Ru, Rh and Ir, derived from measurements, the mean absolute error was 0.33 eV (29% of the mean size) in rev-vdW-DF2, 0.49 (43%) in r²SCAN+rVV10, 0.33 (29%) in optB88-vdW and 0.29 (25%) in RPBE. In rev-vdW-DF2, all of them were too strong. RPBE's error is mostly that of NH₃ and two alkanes, which it binds too weakly or not at all. In rev-vdW-DF2, 7 differences between them of over 0.2 eV (0.61 on average) were 25% off, and 100% had the right sign. So rev-vdW-DF2 missed our pass mark (0.2 eV and 25%, with differences under 50% off and 85% right in sign). Trends between faces are barely tested. No measured case had a halogen, a precursor or a large ligand, or was on Mo or a compound.", "Against the 7 densest layers seen in vacuum on Ru and Rh, the mean absolute error was 0.10 of a layer (17% of the mean size) in rev-vdW-DF2, 0.14 (23%) in r²SCAN+rVV10, 0.10 (17%) in optB88-vdW and 0.08 (14%) in RPBE. Ours end where one more molecule binds by under 30 kT, partly at assumed temperatures, and Cl's and Br's were 56% and 31% too dense in rev-vdW-DF2, though slow sticking may limit the measured ones. Against 2 measured falls of binding with coverage on Ru, the mean absolute error was 0.18 eV (41% of the mean size) in rev-vdW-DF2, 0.15 (34%) in r²SCAN+rVV10, 0.18 (40%) in optB88-vdW and 0.07 (16%) in RPBE. So rev-vdW-DF2 met our pass mark (20% in the layers, and 0.2 eV and 50% in the falls). No measured case was of a large ligand, or on Mo or a compound.", "For 42 random fragments and faces, a search twice as long from another seed differed by 0.010 eV a copy on average over 216 counts (4% of their mean change with coverage), and 0.24 at worst, where no atom of the slab had moved by over 0.8 Å. Where one had, it was 0.037 eV a copy on average over 69 counts (11% of their mean change with coverage), and 0.23 at worst.", "In 54 random cases with no spin in the narrower cells, VASP's r²SCAN+rVV10 gave the changes in a copy's mean energy with coverage within 0.011 eV of this program's on average (2.4% of their mean size), and 0.05 eV at worst."], "search": "At each count the learned potential PET-MAD began 48 to 96 relaxations, of ordered and random arrangements and of changes to the lowest. Another learned potential also ranked the lowest, with short anneals. DFT relaxed up to 4 of each count, and a lower one may exist.", "reaction": "4 CH4(g) + NH3(g) → (CH3)3CN* + 5 H2(g)", "how_to_read": "A further copy's energy is the mean for those added since the row before. Structures have z from the clean slab's highest atom, and leave out H. Distances between copies leave out H.", "clean_face_in_rev-vdW-DF2": {"sides_Å": [[14.96, 0.0], [-5.21, 13.09]], "repeats_of_its_smallest_cell": 7, "work_function_eV": 4.27, "highest_atoms_Å": "N 0.51 12.79 -2.36; N 2.09 3.45 -2.36; N 4.13 9.05 -2.36; N 11.39 1.58 -2.36; N 7.76 5.31 -2.36; N 9.80 10.92 -2.36; N -1.53 7.18 -2.36; N 1.72 10.31 -1.82; N 3.30 0.96 -1.82; N 5.34 6.57 -1.82; N 7.38 12.18 -1.82; N 8.97 2.83 -1.82; N 11.01 8.44 -1.82; N -0.32 4.70 -1.82; Ta 3.79 10.96 -1.22; Ta 5.38 1.61 -1.22; Ta 7.42 7.22 -1.22; Ta 9.46 12.83 -1.22; Ta 11.04 3.48 -1.22; Ta -1.88 9.09 -1.22; Ta 1.75 5.35 -1.22; Ta 1.30 8.51 -0.89; Ta -2.33 12.25 -0.89; Ta 4.93 4.77 -0.89; Ta 6.97 10.38 -0.89; Ta 8.55 1.03 -0.89; Ta 10.60 6.64 -0.89; Ta -0.74 2.90 -0.89; N -0.83 10.91 -0.83; N 0.76 1.56 -0.83; N 2.80 7.17 -0.83; N 4.84 12.78 -0.83; N 6.43 3.43 -0.83; N 8.47 9.04 -0.83; N 12.10 5.30 -0.83; Ta 1.07 11.96 -0.56; Ta 2.66 2.61 -0.56; Ta 4.70 8.22 -0.56; Ta 11.95 0.74 -0.56; Ta 8.32 4.48 -0.56; Ta 10.36 10.09 -0.56; Ta -0.97 6.35 -0.56; N -0.46 8.18 0.00; N -4.08 11.92 0.00; N 3.17 4.44 0.00; N 5.21 10.05 0.00; N 6.80 0.70 0.00; N 8.84 6.31 0.00; N 12.47 2.57 0.00"}, "layers": [{"copies": 1, "per_nm²": 0.5, "each_further_copy_eV": {"rev-vdW-DF2": 0.56, "r²SCAN+rVV10": 0.73, "optB88-vdW": 0.38, "RPBE": 2.43, "range": "2.05 eV, 200% of their mean size (0.35 eV without RPBE)", "signs": "agree"}, "in_rev-vdW-DF2": {"copies_by_their_bonds": {"N to 3 Ta": 1}, "bonds_to_the_slab_Å": {"N–Ta": "2.09 to 2.40"}, "mean_bader_charge_e": -1.02, "work_function_eV": 4.0, "largest_move_of_a_slab_atom_Å": 0.13, "structure_Å": "C 0.97 10.78 2.49; C 2.37 10.44 1.92; C 2.80 9.05 2.40; C 3.38 11.49 2.40; N 2.24 10.45 0.44"}}, {"copies": 2, "per_nm²": 1.0, "each_further_copy_eV": {"rev-vdW-DF2": 0.5, "r²SCAN+rVV10": 0.69, "optB88-vdW": 0.31, "RPBE": 2.4, "range": "2.09 eV, 214% of their mean size (0.38 eV without RPBE)", "signs": "agree"}, "mean_of_all_copies_eV": {"rev-vdW-DF2": 0.53, "r²SCAN+rVV10": 0.71, "optB88-vdW": 0.34, "RPBE": 2.41}, "in_rev-vdW-DF2": {"copies_by_their_bonds": {"N to 2 Ta": 1, "N to 3 Ta": 1}, "bonds_to_the_slab_Å": {"N–Ta": "2.03 to 2.58"}, "to_the_nearest_other_copy_Å": "3.75", "mean_bader_charge_e": -0.98, "work_function_eV": 3.78, "largest_move_of_a_slab_atom_Å": 0.24, "structure_Å": "C 12.33 9.27 2.63; C 11.53 8.09 2.06; C 10.22 7.89 2.85; C 12.36 6.80 2.20; N 11.18 8.36 0.64; C 8.41 11.15 2.48; C 8.06 12.53 1.92; C 9.10 13.55 2.39; C 6.65 12.95 2.39; N 8.00 12.45 0.44"}}, {"copies": 3, "per_nm²": 1.5, "each_further_copy_eV": {"rev-vdW-DF2": 0.55, "r²SCAN+rVV10": 0.76, "optB88-vdW": 0.34, "RPBE": 2.43, "range": "2.09 eV, 205% of their mean size (0.42 eV without RPBE)", "signs": "agree"}, "mean_of_all_copies_eV": {"rev-vdW-DF2": 0.53, "r²SCAN+rVV10": 0.72, "optB88-vdW": 0.34, "RPBE": 2.42}, "in_rev-vdW-DF2": {"copies_by_their_bonds": {"N to 2 Ta": 2, "N to 3 Ta": 1}, "bonds_to_the_slab_Å": {"N–Ta": "2.00 to 2.59"}, "to_the_nearest_other_copy_Å": "3.77 to 3.88", "mean_bader_charge_e": -0.99, "work_function_eV": 3.65, "largest_move_of_a_slab_atom_Å": 0.24, "structure_Å": "C 12.11 9.27 2.71; C 11.35 8.08 2.11; C 10.01 7.87 2.85; C 12.19 6.81 2.27; N 11.06 8.37 0.69; C 8.46 11.29 2.50; C 8.16 12.68 1.94; C 9.25 13.66 2.38; C 6.78 13.15 2.46; N 8.06 12.59 0.47; C 3.16 11.29 2.51; C 2.27 10.15 2.00; C 0.91 10.18 2.74; C 2.95 8.80 2.29; N 2.00 10.31 0.55"}}, {"copies": 4, "per_nm²": 2.0, "each_further_copy_eV": {"rev-vdW-DF2": 0.56, "r²SCAN+rVV10": 0.73, "optB88-vdW": 0.36, "RPBE": 2.59, "range": "2.23 eV, 210% of their mean size (0.37 eV without RPBE)", "signs": "agree"}, "mean_of_all_copies_eV": {"rev-vdW-DF2": 0.54, "r²SCAN+rVV10": 0.73, "optB88-vdW": 0.35, "RPBE": 2.46}, "in_rev-vdW-DF2": {"copies_by_their_bonds": {"N to 2 Ta": 3, "N to 3 Ta": 1}, "bonds_to_the_slab_Å": {"N–Ta": "2.02 to 2.46"}, "to_the_nearest_other_copy_Å": "3.71 to 3.86", "mean_bader_charge_e": -0.99, "work_function_eV": 3.48, "largest_move_of_a_slab_atom_Å": 0.23, "structure_Å": "C 2.33 0.33 2.83; C 3.66 0.60 2.10; C 4.55 -0.64 2.27; C 4.37 1.82 2.71; N 3.38 0.87 0.67; C 6.52 5.83 2.53; C 6.22 7.23 1.98; C 7.35 8.19 2.38; C 4.88 7.72 2.54; N 6.09 7.13 0.51; C -1.09 5.46 2.41; C 0.29 4.97 1.92; C 0.56 3.57 2.48; C 1.39 5.93 2.39; N 0.22 4.90 0.44; C 10.24 1.20 2.24; C 9.44 2.50 2.07; C 10.25 3.67 2.64; C 8.12 2.33 2.85; N 9.11 2.76 0.65"}}, {"copies": 5, "per_nm²": 2.6, "each_further_copy_eV": {"rev-vdW-DF2": 0.95, "r²SCAN+rVV10": 1.13, "optB88-vdW": 0.72, "RPBE": 3.28, "range": "2.56 eV, 168% of their mean size (0.41 eV without RPBE)", "signs": "agree"}, "mean_of_all_copies_eV": {"rev-vdW-DF2": 0.62, "r²SCAN+rVV10": 0.81, "optB88-vdW": 0.42, "RPBE": 2.63}, "in_rev-vdW-DF2": {"copies_by_their_bonds": {"N to 3 Ta": 3, "N to 2 Ta": 2}, "bonds_to_the_slab_Å": {"N–Ta": "2.00 to 2.68"}, "to_the_nearest_other_copy_Å": "3.45 to 3.73", "mean_bader_charge_e": -1.0, "work_function_eV": 3.33, "largest_move_of_a_slab_atom_Å": 0.23, "structure_Å": "C 12.13 9.33 2.67; C 11.45 8.09 2.07; C 10.14 7.80 2.84; C 12.36 6.86 2.24; N 11.14 8.35 0.65; C 4.08 -0.20 2.43; C 3.96 1.24 1.94; C 5.14 2.06 2.45; C 2.64 1.85 2.46; N 3.89 1.22 0.46; C 2.94 8.83 2.31; C 2.03 10.04 2.12; C 2.72 11.28 2.71; C 0.72 9.75 2.87; N 1.76 10.27 0.69; C 8.21 10.98 2.48; C 7.93 12.38 1.93; C 9.02 13.34 2.42; C 6.54 12.86 2.39; N 7.89 12.33 0.44; C 6.53 7.54 2.64; C 5.93 6.27 2.03; C 4.65 5.87 2.78; C 6.96 5.13 2.20; N 5.60 6.53 0.60"}}, {"copies": 6, "per_nm²": 3.1, "each_further_copy_eV": {"rev-vdW-DF2": 1.23, "r²SCAN+rVV10": 1.48, "optB88-vdW": 0.95, "RPBE": 3.46, "range": "2.51 eV, 141% of their mean size (0.53 eV without RPBE)", "signs": "agree"}, "mean_of_all_copies_eV": {"rev-vdW-DF2": 0.73, "r²SCAN+rVV10": 0.92, "optB88-vdW": 0.51, "RPBE": 2.76}, "in_rev-vdW-DF2": {"copies_by_their_bonds": {"N to 2 Ta": 4, "N to 3 Ta": 2}, "bonds_to_the_slab_Å": {"N–Ta": "2.02 to 2.74"}, "to_the_nearest_other_copy_Å": "3.33 to 3.53", "mean_bader_charge_e": -0.98, "work_function_eV": 3.38, "largest_move_of_a_slab_atom_Å": 0.21, "structure_Å": "C 4.96 5.22 2.68; C 5.36 6.59 2.12; C 6.75 6.97 2.64; C 4.34 7.64 2.60; N 5.38 6.56 0.64; C -4.77 7.85 2.83; C -3.48 8.17 2.05; C -2.58 6.95 2.20; C -2.76 9.38 2.65; N -3.79 8.41 0.62; C 2.50 0.13 2.82; C 3.78 0.52 2.06; C 4.74 -0.68 2.15; C 4.45 1.73 2.72; N 3.44 0.86 0.65; C -1.09 4.04 2.87; C 0.17 4.41 2.07; C 1.11 3.21 2.21; C 0.87 5.64 2.65; N -0.16 4.65 0.64; C 9.89 1.34 2.38; C 9.36 2.72 2.03; C 10.33 3.80 2.52; C 8.00 2.91 2.71; N 9.18 2.84 0.57; C 8.23 13.21 2.75; C 7.66 11.93 2.11; C 6.35 11.51 2.80; C 8.66 10.80 2.33; N 7.43 12.15 0.67"}}, {"copies": 7, "per_nm²": 3.6, "each_further_copy_eV": {"rev-vdW-DF2": 1.22, "r²SCAN+rVV10": 1.4, "optB88-vdW": 0.97, "RPBE": 3.78, "range": "2.81 eV, 153% of their mean size (0.43 eV without RPBE)", "signs": "agree"}, "mean_of_all_copies_eV": {"rev-vdW-DF2": 0.8, "r²SCAN+rVV10": 0.99, "optB88-vdW": 0.58, "RPBE": 2.91}, "in_rev-vdW-DF2": {"copies_by_their_bonds": {"N to 2 Ta": 7}, "bonds_to_the_slab_Å": {"N–Ta": "2.03 to 2.27"}, "to_the_nearest_other_copy_Å": "3.33 to 3.34", "mean_bader_charge_e": -0.97, "work_function_eV": 3.35, "largest_move_of_a_slab_atom_Å": 0.18, "structure_Å": "C 3.02 8.82 2.22; C 2.07 10.01 2.09; C 2.75 11.23 2.72; C 0.79 9.62 2.85; N 1.78 10.27 0.66; C 8.71 10.71 2.22; C 7.75 11.89 2.09; C 8.41 13.12 2.72; C 6.47 11.48 2.84; N 7.46 12.15 0.66; C 4.32 1.91 2.72; C 3.67 0.68 2.09; C 2.40 0.26 2.84; C 4.64 -0.49 2.23; N 3.39 0.93 0.66; C 12.04 9.38 2.72; C 11.38 8.15 2.09; C 10.10 7.74 2.84; C 12.34 6.97 2.23; N 11.09 8.41 0.66; C 10.00 3.76 2.72; C 9.33 2.54 2.09; C 8.05 2.14 2.85; C 10.28 1.35 2.22; N 9.04 2.80 0.66; C 15.67 5.63 2.72; C 15.00 4.40 2.09; C 13.72 4.01 2.85; C 15.95 3.22 2.22; N 14.71 4.67 0.66; C 6.68 5.12 2.23; C 5.72 6.29 2.09; C 6.36 7.52 2.72; C 4.44 5.87 2.84; N 5.43 6.54 0.66"}}, {"copies": 8, "per_nm²": 4.1, "each_further_copy_eV": {"rev-vdW-DF2": 6.91, "r²SCAN+rVV10": 7.14, "optB88-vdW": 6.7, "RPBE": 9.62, "range": "2.92 eV, 38% of their mean size (0.44 eV without RPBE)", "signs": "agree"}, "mean_of_all_copies_eV": {"rev-vdW-DF2": 1.56, "r²SCAN+rVV10": 1.76, "optB88-vdW": 1.34, "RPBE": 3.75}, "in_rev-vdW-DF2": {"copies_by_their_bonds": {"N to 1 Ta": 3, "N to 2 Ta": 3, "N to 1 N and 1 Ta": 1, "N to 3 Ta": 1}, "bonds_to_the_slab_Å": {"N–N": "1.47", "N–Ta": "1.85 to 2.72"}, "to_the_nearest_other_copy_Å": "2.98 to 3.24", "mean_bader_charge_e": -0.84, "work_function_eV": 3.56, "largest_move_of_a_slab_atom_Å": 0.26, "structure_Å": "C 8.68 5.58 3.78; C 9.03 6.27 2.45; C 10.54 6.50 2.45; C 8.32 7.63 2.38; N 8.69 5.51 1.22; C 1.70 11.18 3.54; C 2.34 10.39 2.38; C 1.88 8.94 2.52; C 3.87 10.46 2.58; N 1.91 10.89 1.07; C 4.17 2.43 2.54; C 3.79 1.02 2.10; C 2.55 0.56 2.89; C 4.98 0.15 2.48; N 3.50 1.00 0.64; C 3.32 5.96 2.85; C 4.72 6.51 2.55; C 5.64 5.31 2.42; C 5.12 7.39 3.75; N 4.78 7.22 1.29; C 6.74 12.72 3.60; C 7.70 12.30 2.47; C 7.78 10.77 2.47; C 9.07 12.92 2.77; N 7.26 12.77 1.17; C 10.32 2.80 2.64; C 9.09 2.20 1.99; C 7.77 2.69 2.59; C 9.15 0.69 2.19; N 9.08 2.56 0.54; C 0.09 5.61 3.02; C -0.30 4.37 2.21; C -1.55 3.76 2.84; C 0.81 3.33 2.28; N -0.52 4.70 0.80; C -1.95 8.15 2.59; C -2.67 9.38 1.98; C -1.65 10.50 2.04; C -3.86 9.82 2.85; N -3.12 9.15 0.59"}}], "denser_layers": "The search stopped once further copies bound over 3.5 eV more weakly than a lone one on PET-MAD. Beyond 7 in the cell further copies bind over 3.5 eV more weakly than a lone one in rev-vdW-DF2, so those rows are forced packings. A real layer may saturate well before that.", "whether_the_methods_agree_on_further_copies": {"margin_eV": 0.05, "on_each_member's_sign": {"agree": 8, "disagree": 0}, "on_each_pair's_order": {"agree": 21, "disagree": 1, "too_close_to_tell": 6}}, "run_times": ["a search for a fragment's layers with the learned potential PET-MAD (280 atoms): 7,048 s on 16 vCPUs (Intel Xeon).", "anneals by molecular dynamics, and relaxations with a learned potential, and not DFT, 8 runs (182 to 280 atoms): 93 to 151 s each on one shared H100.", "relaxations with a learned potential, and not DFT, 8 runs (182 to 280 atoms): 2 to 4 s each on one shared H100.", "rev-vdW-DF2 relaxation of a slab in our DFT code, 31 runs (168 to 280 atoms): 202 to 2,927 s each on 16 vCPUs (AMD EPYC, Intel Xeon).", "a run of our DFT code that needed more memory, 9 runs (168 to 280 atoms): 270 to 699 s each on 16 vCPUs (AMD EPYC, Intel Xeon).", "rev-vdW-DF2 single point on a slab in our DFT code, with a search for lower electronic states, 9 runs (168 to 280 atoms): 542 to 2,500 s each on 32 vCPUs (AMD EPYC, Intel Xeon).", "r²SCAN+rVV10 single point on a slab in our DFT code, with a search for lower electronic states, 9 runs (168 to 280 atoms): 564 to 1,828 s each on 16 vCPUs (AMD EPYC, Intel Xeon).", "optB88-vdW single point on a slab in our DFT code, with a search for lower electronic states, 9 runs (168 to 280 atoms): 216 to 655 s each on 16 vCPUs (AMD EPYC, Intel Xeon).", "RPBE single point on a slab in our DFT code, with a search for lower electronic states, 9 runs (168 to 280 atoms): 175 to 707 s each on 16 vCPUs (AMD EPYC, Intel Xeon).", "rev-vdW-DF2 single point on a slab in our DFT code, with a search for lower electronic states (168 atoms): 192 s on 16 vCPUs (AMD EPYC)."]}